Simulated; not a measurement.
{"formula": "Na2TlCeSe4", "space_group": "P2/m", "property": "magnetic ordering temperature, exchange couplings and magnons", "method": {"name": "r²SCAN linear response, with a classical Monte Carlo", "program": "The DFT code and UppASD 6.0.2"}, "notes": ["The spins are turned slightly, with all the electrons free to relax, and the energy is mapped on E = −Σ J e·e over pairs of unit vectors, so a positive J favours parallel spins.", "The response is on a k-mesh of 432 points, with 92 empty bands and a smearing of 0.1 eV.", "The Curie–Weiss temperature is much rougher than an ordering temperature, and can have the wrong sign where couplings compete.", "The remaining notes are on the crystal's structure and ground state.", "r²SCAN leaves the 4f electron of trivalent Ce at the Fermi level, which can make an insulator a metal. A partly filled 4f shell has several states in r²SCAN, and a calculation can end in one that is up to 0.1 eV per atom above the lowest.", "r²SCAN+rVV10 can give a metal moments that are too large, or that the real one lacks, and can choose the wrong order."], "caution": "Some of these results are doubtful; see the notes after them.", "values": {"curie_temperature_K": null}, "structure": {"cell": {"a": 7.374, "b": 4.165, "c": 7.229, "beta": 109.72}, "sites": [["Na", "1a", 0, 0, 0], ["Na", "1f", 0, 0.5, 0.5], ["Tl", "1e", 0.5, 0.5, 0], ["Ce", "1g", 0.5, 0, 0.5], ["Se", "2m", 0.2642, 0, 0.7586], ["Se", "2n", 0.2568, 0.5, 0.258]], "relaxed_in": "r²SCAN+rVV10", "starting_structure": "a calculated one from the Alexandria database"}, "ground_state": {"method": "r²SCAN+rVV10", "program": "dft", "energy_above_hull_meV_per_atom": 46, "magnetic_order": "ferromagnetic", "kind_of_order_is_decided_in_this_method": false}, "notes_on_the_results": {"notes": ["Because of the f moments of Ce, none of the figures below is given as a value.", "In this calculation it is a metal. Its spins are Ce 0.68 μB, with what they induce around them. Spin–orbit coupling is left out, and the functional describes the f moments of Ce badly, so what follows may be far from the truth.", "The chief couplings in meV, each with the first atom's number of such neighbours: Ce–Ce +0.22 (2 at 4.16 Å), +0.03 (2 at 7.23 Å), −0.07 (2 at 8.34 Å), −0.03 (4 at 8.34 Å), −0.02 (2 at 8.41 Å), −0.02 (4 at 8.47 Å).", "All of one atom's couplings add up to: Ce +0.16 meV. The model fades them out between 7 and 14 Å, and each sum is of the faded ones, though the chief couplings are given whole.", "Cooled in UppASD, the model ends in a spiral with a period of about 13 Å, 0.12 meV per spin below this order. That gain is 61.0% of the cooled state's energy. In that state the Ce–Ce pairs at 4.16 Å that are parallel in this order have a mean cosine of +0.81, and the Ce–Ce pairs at 8.47 Å that are parallel in this order have a mean cosine of −0.81.", "In a classical Monte Carlo (UppASD) the cooled state orders at 0.40 K, against 1.5 K in mean field. That state isn't the collinear order that was calculated. Couplings from small turns may not hold so far from the calculated order, so they suggest only that turning some spins would lower it. Moments this small change their size as they turn, which the model leaves out, so the temperatures may be wrong by a factor of two or more. The Curie–Weiss temperature is +0.60 K.", "The remaining notes are on the crystal's structure and ground state.", "The magnetic order is undecided, since the lowest states are too close to rank with confidence."]}, "run_times": {"this_property": ["r²SCAN single point (8 atoms, 80 k-points, spin-polarised, light settings): 36 s on 4 vCPUs (Intel Xeon).", "r²SCAN single point with exchange couplings (8 atoms, 432 k-points, spin-polarised): 13 min on 16 vCPUs (Intel Xeon).", "UppASD, classical Heisenberg Monte Carlo temperature scan with the model's ground state (1 spin and 22 couplings per cell, supercells of some thousands of spins): 23 s on 16 vCPUs (AMD EPYC).", "Together these used 3.6 vCPU-hours."]}}